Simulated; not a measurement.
{"formula": "In3AlAs4", "space_group": "P-43m", "property": "point defect", "of": {"defect": "In on Al's site"}, "method": {"name": "DD-RSH-CAM supercell at one k-point, with the atoms relaxed from where r²SCAN+rVV10 left them after a search in PBEsol, and corrected for its size, with r²SCAN+rVV10's changes of energy in a larger supercell of 96 atoms", "program": "VASP 6.6.1, with our DFT code for the band gap and the permittivities, and pydefect 0.10.1 for the correction", "known_error": "This sort of defect wasn't checked systematically, but donors' levels deeper than 0.1 eV were 0.4 eV from measured ones on average, and anion vacancies' 0.2 eV; those tests had no larger supercell and no relaxation in the hybrid."}, "notes": ["Charges from +2 to −2 were calculated, in a supercell of 48 atoms whose images lie 10.3 Å apart. There, at one mean-value k-point, away from Γ, VASP relaxed 14 defect structures with PBEsol, and then, with r²SCAN+rVV10, the best at each charge that the defect held. A relaxation stops, often at its first step in the second functional, once it is predicted to gain under 4 meV more in the first or 8 meV in the second, and that gain is counted. One that runs out of steps may have up to 50 meV left. The size correction (after Kumagai and Oba) uses a static permittivity of 13.6.", "An electron that might trap itself beside it wasn't sought. Only the nearest neighbours are listed, so longer bonds may be left out."], "caution": "The crystal's structure or ground state is in some doubt; see the notes after the results.", "values": {"host_band_gap_eV": 1.14, "stable_charges": [0], "transition_levels": []}, "structure": {"cell": {"a": 5.972}, "sites": [["In", "3c", 0, 0.5, 0.5], ["Al", "1a", 0, 0, 0], ["As", "4e", 0.2391, 0.2391, 0.2391]], "relaxed_in": "r²SCAN+rVV10", "starting_structure": "an ordered model of a disordered alloy, made by putting other elements into a structure from the Materials Project or the Crystallography Open Database and relaxing it with the learned potential PET-OMat"}, "ground_state": {"method": "r²SCAN+rVV10", "program": "our DFT code", "energy_above_hull_meV_per_atom": 8, "magnetic_order": "none"}, "notes_on_the_results": {"notes": ["VASP then relaxed the perfect cell and three of the defect's structures in DD-RSH-CAM, on the same lattice but without dispersion forces. The perfect cell's atoms hardly moved. The valence-band top is the perfect cell's highest level, moved by r²SCAN's step from its k-point to the true top, and the gap of 1.1 eV is DD-RSH-CAM's by our DFT code. DD-RSH-CAM's share of exact exchange falls from 100% at short range to 9% at long range, which is the inverse of the crystal's electronic permittivity, and is half way between at 0.4 Å.", "With r²SCAN+rVV10, VASP also relaxed the states that are stable or nearly so in a larger supercell, of 96 atoms whose images lie 14.6 Å apart, and corrected them likewise. That changed their energies by +0.02 eV at 0. DD-RSH-CAM wasn't run in that cell, and its energies at those charges are given the same changes.", "The defect is neutral at every Fermi level, with no level found in the gap. No positive state was found to be stable in the gap. No negative state was found to be stable in the gap.", "Counting from the valence-band top, the study from r²SCAN+rVV10's energies, in HSE06's gap of 1.0 eV, has no level in the gap.", "At a charge of 0, it has 4 As at 2.63 Å, where Al had 4 As at 2.47 Å.", "The defect's own relaxation in DD-RSH-CAM gained 0.02 eV at +2, 0.00 eV at 0 and 0.01 eV at −2.", "The remaining notes are on the crystal's structure and ground state.", "At its size, the gap in r²SCAN+rVV10 is typically 20 to 40% too narrow, by our tests, and can be under half the real one."]}, "run_times": {"this_property": ["Our DFT code, r²SCAN DFPT permittivity and Born charges with their ground state (8 atoms, 256 k-points, 256-point k-mesh for the density and further k-points of its own for the field's response): 22 s on 16 vCPUs (AMD EPYC).", "Our DFT code, RPA@r²SCAN dielectric matrix at one q-point with its ground state (8 atoms, 4 k-points, 888 empty bands, 150 eV screening cutoff): 10 s on 16 vCPUs (AMD EPYC).", "Our DFT code, DD-RSH-CAM single point (8 atoms, 5×5×5 k-mesh): 36 s on 16 vCPUs (AMD EPYC).", "Our DFT code, r²SCAN single point, 2 runs (8 atoms): 5 s (54 k-points) and 7 s (256 k-points) on 4 vCPUs (AMD EPYC).", "Our DFT code, r²SCAN single point with band energies, 3 runs (8 atoms): from 3 s (5×5×5 k-mesh, bands at 4 k-points) to 12 s (108 k-points, bands at 51 k-points) on 4 vCPUs (AMD EPYC), summing to 20 s.", "Our DFT code, HSE06 single point (8 atoms, 5×5×5 k-mesh): 27 s on 16 vCPUs (AMD EPYC).", "Our DFT code, r²SCAN DFPT Γ-point phonons, permittivity and Born charges with their ground state (8 atoms, 256 k-points, 256-point k-mesh for the density and further k-points of its own for the field's response): 51 s on 16 vCPUs (AMD EPYC).", "pydefect, finite-size charge corrections, 17 runs: 1 to 2 s each on 4 vCPUs (AMD EPYC), summing to 32 s.", "Its runs, timed or not, include those on the perfect crystal, and the semilocal search for the defect's structures."]}}